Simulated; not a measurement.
{"formula": "GaTe", "space_group": "C2/m", "property": "point defect", "of": {"defect": "F on Te's site", "site": ["Te", "4i", 0.0409, 0, 0.3253]}, "method": {"name": "r²SCAN+rVV10 supercell at one k-point, searched from several starting structures in PBEsol, corrected for its size, and set against HSE06's band edges", "program": "VASP 6.6.1, with our DFT code for the band edges and the permittivity, and pydefect 0.10.1 for the correction", "known_error": "Twenty donors' levels were 0.15 eV from measured ones on average, but the seven deeper than 0.1 eV were 0.4 off and the worst 1.4; formation energies were 0.5 eV off for Schottky and Frenkel pairs, nearly all in halides, and a like calculation of neutral oxygen vacancies was 0.8 eV off."}, "notes": ["Charges from +1 to −3 were calculated, in a supercell of 48 atoms whose images lie 10.7 Å apart. There, at one mean-value k-point, away from Γ, VASP relaxed 20 defect structures with PBEsol, and then, with r²SCAN+rVV10, the best at each charge that the defect held. A relaxation stops, often at its first step in the second functional, once it is predicted to gain under 4 meV more in the first or 8 meV in the second, and that gain is counted. One that runs out of steps may have up to 50 meV left. The size correction (after Kumagai and Oba) uses a static permittivity of 7.7 to 12.3 by axis. Of three sites it is on the one that is lowest at a charge of +1, by 0.05 and 0.15 eV in PBEsol. Its other charges were started only there, and on another site its levels may differ.", "F₂ is taken as no richer than at 1000 K and 1 bar, and all else is at 0 K.", "The remaining notes are on the crystal's structure and ground state.", "The gap in r²SCAN+rVV10 is typically 20 to 30% too narrow, by our tests."], "caution": "Some of these results are doubtful; see the notes after them.", "values": {"host_band_gap_eV": 1.68, "stable_charges": [1, -1, -3], "transition_levels": [{"charges": "+1/-1", "above_valence_band_eV": 0.62, "below_conduction_band_eV": 1.06}, {"charges": "-1/-3", "above_valence_band_eV": 1.5, "below_conduction_band_eV": 0.18}], "formation_energy_with_fermi_level_at_valence_band_top_eV": {"+1": 1.15, "0": 1.91, "-1": 2.38, "-2": 4.21, "-3": 5.38}, "formation_energy_with_fermi_level_in_mid_gap_eV": 1.54, "growth_for_these_energies": {"favours_the_defect": "most", "chemical_potentials_from_elements_at_0_K_eV": {"F": -3.93, "Te": -0.83}, "in_equilibrium_with": ["elemental Ga", "solid GaF₃ from the Materials Project"]}, "capture_of_a_carrier": {"charge_before": 1, "captures": "electron", "zero_phonon_line_eV": 0.91, "relaxation_energy_eV": 0.46, "mean_phonon_energy_meV": 11, "huang_rhys_factor": 43.2, "classical_barrier_to_nonradiative_capture_eV": 0.11, "emission_peak_if_radiative_eV": 0.45, "emission_width_at_300_K_eV": 0.37}}, "structure": {"cell": {"a": 17.595, "b": 4.084, "c": 10.543, "beta": 105.3}, "sites": [["Ga", "4i", 0.0629, 0, 0.0824], ["Ga", "4i", 0.2604, 0, 0.6986], ["Ga", "4i", 0.3623, 0, 0.583], ["Te", "4i", 0.0409, 0, 0.3253], ["Te", "4i", 0.3395, 0, 0.3249], ["Te", "4i", 0.345, 0, 0.9482]], "relaxed_in": "r²SCAN+rVV10", "starting_structure": "a measured one from the Crystallography Open Database"}, "ground_state": {"method": "r²SCAN+rVV10", "program": "our DFT code", "energy_above_hull_meV_per_atom": 0, "magnetic_order": "none"}, "notes_on_the_results": {"notes": ["Aligned by the mean electrostatic potential, HSE06's valence-band top lies 0.16 eV below r²SCAN+rVV10's, and its conduction-band bottom 0.24 eV above r²SCAN+rVV10's, whose gap is 1.28 eV with the supercell's settings. These values leave out spin–orbit coupling, which narrows the ground state's gap by 0.05 eV. Unless it is said below, a deep level stays put while those edges move, so its depth changes by that edge's shift.", "The level (+1/−1) takes more than one electron at once (negative U), and there the charge 0 lies 0.15 eV higher. The level (−1/−3) takes more than one electron at once (negative U), and there the charge −2 lies 0.33 eV higher.", "At a charge of +1, it has 2 Ga at 1.99 to 2.05 Å, where Te had 3 Ga at 2.68 Å (of which 1 Ga is now 3.48 Å away), and lies 1.1 Å off the site. At a charge of −1, it has 2 Ga at 1.92 to 2.16 Å, where Te had 3 Ga at 2.68 Å (of which 1 Ga is now 3.13 Å away), and lies 1.2 Å off the site, and one Ga atom has moved 0.8 Å towards the defect's site. At a charge of −3, it has 1 Ga at 1.84 Å, where Te had 3 Ga at 2.68 Å (of which 2 Ga are now 3.53 to 3.74 Å away), and lies 1.4 Å off the site, and one Ga atom has moved 2.1 Å towards the defect's site.", "At a charge of +1 the defect can capture an electron from the conduction-band bottom, which frees 0.91 eV. The atoms then move, by 6.4 amu^½ Å in mass-weighted distance, and give 0.46 eV to phonons, so the emission peaks at 0.45 eV. Of that relaxation, 0.03 eV is the correction for the cell's size, mostly for the ions' polarisation beyond it. The motion and its forces are only those within the cell. By the forces that set off that motion, the phonons' mean energy is 11 meV, and so the Huang–Rhys factor is 43. That makes the band 0.17 eV wide at half its height in the cold, and 0.37 eV at 300 K. The two states' parabolas cross 0.11 eV up, which is the classical barrier to capture without light. Any error in HSE06's gap passes into these energies. This capture is at the level (+1/0), 0.77 eV above the valence-band top and 0.91 eV below the conduction-band bottom. That isn't among the levels above, since the state at a charge of 0 misses being stable by 0.15 eV where it comes nearest. In that state, with one unpaired electron and 39% of the atoms' spin on one Ga, it has 2 Ga at 1.99 to 2.06 Å, where Te had 3 Ga at 2.68 Å (of which 1 Ga is now 2.96 Å away), and lies 1.1 Å off the site. Stiff modes rule the phonons' mean energy, so the Huang–Rhys factor is a lower bound. In our tests in GaN, this method's emission peaks were 0.15 to 0.9 eV too low.", "That near the conduction-band bottom, and at so high a charge, (−1/−3) may not lie in the gap at all, given the error of the correction for the cell's size.", "The size correction reaches 1.9 eV, so the energy at a charge of −3 is less sure. The level (−1/−3) lies inside r²SCAN's own conduction band, and would leave the gap if it moved with that edge to HSE06's. Only the nearest neighbours are listed, so longer bonds may be left out."]}, "run_times": {"this_property": ["Our DFT code, r²SCAN single point, 2 runs (12 atoms): 7 s (36 k-points) and 12 s (120 k-points) on 4 vCPUs (AMD EPYC).", "Our DFT code, r²SCAN single point with band energies (12 atoms, 36 k-points, bands at 63 k-points): 13 s on 16 vCPUs (AMD EPYC).", "Our DFT code, r²SCAN single point with band energies, 4 runs (12 atoms): from 7 s (36 k-points, bands at 11 k-points) to 15 s (60 k-points, bands at 4 k-points) on 4 vCPUs (AMD EPYC), summing to 44 s.", "Our DFT code, HSE06 single point with band energies (12 atoms, 60 k-points, bands at 5 k-points): 2.7 min on 32 vCPUs (AMD EPYC).", "Our DFT code, r²SCAN DFPT Γ-point phonons, permittivity and Born charges with their ground state (12 atoms, 60 k-points, further k-points of its own for the field's response): 3.0 min on 16 vCPUs (AMD EPYC).", "pydefect, finite-size charge corrections, 22 runs: 1 to 4 s each on 4 vCPUs, summing to 52 s.", "Its runs, timed or not, include those on the perfect crystal, and any on an element, but not those behind its hull of competing phases."]}}